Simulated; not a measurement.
{"formula": "NiInO3", "space_group": "R3c", "property": "band gap", "method": {"name": "HSE06, without phonons or spin–orbit coupling", "program": "dft", "known_error": "In our tests HSE06 and r²SCAN disagreed on which magnets are half-metals, as on Co₂MnSi and Co₂FeSi, and we have no test of one spin's gap against measurement."}, "notes": ["Those differ slightly, which adds to the error of any difference between the runs, and can by itself fail a check.", "HSE06 exaggerates a metal's splitting of the spins, and can make a half-metal of one that really has no such gap, or no moments.", "The calculation keeps the crystal's symmetry, so it could miss a gap that needs orbitals or charges to order, or atoms to pair.", "The remaining notes are on the crystal's structure and ground state.", "r²SCAN+U can choose the wrong magnetic order, or give one to a crystal that really has none."], "caution": "The crystal's structure or ground state is in some doubt; see the notes after the results.", "structure": {"cell": {"a": 5.219, "c": 13.526}, "sites": [["Ni", "6a", 0, 0, 0], ["In", "6a", 0, 0, 0.2146], ["O", "18b", 0.0163, 0.3946, 0.2601]], "relaxed_in": "r²SCAN+U (U = 2.4 eV on Ni)", "starting_structure": "a calculated one from the Alexandria database"}, "values": {"band_gap_eV": 0.0, "gap_of_one_spin_eV": 4.12, "sizes_of_the_largest_moments_within_atomic_spheres_μB": {"Ni": 1.21}}, "ground_state": {"method": "r²SCAN+U", "program": "dft", "energy_above_hull_meV_per_atom": 83, "band_gap_eV": 0.0, "magnetic_order": "ferromagnetic"}, "notes_on_the_results": {"notes": ["The valence and conduction bands overlap, by at least 0.61 eV.", "It is a half-metal in HSE06: the minority spin has a gap of 4.12 eV, with the Fermi level about 1.4 eV above the gap's lower edge.", "In r²SCAN+U it is a half-metal too.", "The remaining notes are on the crystal's structure and ground state.", "The Ni ions lie on a symmetry axis and, by a rough count from the net moment, may have their d level partly filled, and no run started from a Jahn–Teller distortion that alternates from ion to ion. So r²SCAN+U could have missed a gap that needs such a distortion, or an order of the orbitals or charges.", "The crystal comes out as a metal with its U, which suits insulators: a U favours moments, and an order of charges or orbitals that would open a gap can be missed."]}, "run_times": {"this_property": ["HSE06 single point with band energies, 2 runs (10 atoms, 5×5×5 k-mesh, bands at 12 k-points, spin-polarised): 3.5 min each on 16 vCPUs (AMD EPYC).", "PBEsol+U single point, 5 runs (10 atoms, 3×3×3 k-mesh, spin-polarised): 5 to 14 s each on 4 vCPUs (AMD EPYC), summing to 38 s.", "PBEsol+U search for the lowest filling of the orbitals (10 atoms, 3×3×3 k-mesh, spin-polarised, light settings): 4 s on 4 vCPUs (AMD EPYC).", "PBEsol+U single point (10 atoms, 3×3×3 k-mesh, spin-polarised): 10 s on 4 vCPUs (AMD EPYC).", "Together these used 1.9 vCPU-hours."]}}